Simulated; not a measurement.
{"formula": "TmMn12", "space_group": "I-4m2", "property": "altermagnetism and spin splitting", "method": {"name": "r²SCAN", "program": "our DFT code", "known_error": "Its classing of a given order agreed with a second analysis for all 137 antiferromagnets in our tests, so it is as sure as the calculated order and structure."}, "notes": ["These values belong to the calculated collinear order, which may well not be the real one, and another order would have others.", "The class leaves out the moments of the 4f electrons that are held in the core, and so holds only while those have no order of their own.", "The remaining notes are on the crystal's structure and ground state.", "Tm is calculated as trivalent, with its 4f electrons held in the core, so their moment and levels are left out. Its PAW file is pslibrary's, regenerated with an added f projector that was set by agreement with VASP.", "A non-collinear magnetic order, of which none was calculated, may be lower.", "r²SCAN can give a metal moments that are too large, or that the real one lacks, and can choose the wrong order.", "r²SCAN's large moments on Mn made several metals' volumes over 5% too large in our tests."], "caution": "The crystal's structure or ground state is in some doubt; see the notes after the results.", "values": {"is_altermagnet_without_4f_moments": false, "largest_spin_moment_within_a_sphere_without_4f_moments_μB": 3.77, "best_other_order_less_best_altermagnet_meV_per_magnetic_atom": -21}, "structure": {"cell": {"a": 9.02, "c": 5.023}, "sites": [["Tm", "2a", 0, 0, 0], ["Mn", "8h", 0.2465, 0.7465, 0.25], ["Mn", "8i", 0.222, 0, 0.5274], ["Mn", "8i", 0.3513, 0, 0.0354]], "relaxed_in": "r²SCAN", "starting_structure": "a calculated one from the Materials Project"}, "ground_state": {"method": "r²SCAN", "program": "our DFT code", "energy_above_hull_meV_per_atom": 18, "magnetic_order_without_4f_moments": "antiferromagnetic", "kind_of_order_is_decided_in_this_method": false}, "notes_on_the_results": {"notes": ["In the calculated order, spins are opposed in all of the Mn1–Mn2 pairs at 2.50 Å and in all of the Mn1–Mn1 pairs at 2.51 Å. An element's sites are numbered as they come in the structure. The real crystal's pattern can be another.", "It isn't an altermagnet, since a translation takes one spin's atoms to the other's, which makes the two spins' bands the same at every k-point. Of the orders that were searched, the best altermagnet lies 21 meV per Mn higher. That compares the best order of each sort on the structure and k-points of the search's rougher runs, and so leaves out what each gains by relaxing.", "The remaining notes are on the crystal's structure and ground state.", "The crystal's relaxation began in space group I4/mmm with 13 atoms in the primitive cell, and didn't keep that symmetry.", "The magnetic order is undecided, since the runs disagree on how the lowest states rank.", "Against the structure on which the magnetic orders were first compared, the lowest one's relaxation strains the crystal by up to 1.9% and shifts atoms by up to 0.18 Å."]}}